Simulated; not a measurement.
{"formula": "CsKSnSe2S", "space_group": "C2/m", "property": "refractive index and optical absorption", "method": {"name": "r²SCAN+rVV10 by independent particles, moved to HSE06's gap, without excitons, local fields, phonons or spin–orbit coupling", "program": "dft", "known_error": "In our tests on 54 crystals with direct gaps over 1.2 eV, it missed the refractive index measured below the gap by 3% on average, while Abbe numbers were about a quarter too high, and absorption near the edge was often only half the measured."}, "notes": ["The onsets share the error of HSE06's gap. In our tests on 150 semiconductors to which it gave 1 to 4 eV, HSE06 missed the measured gap by 0.3 eV on average, and was up to about 1 eV too narrow in ionic ones.", "The remaining notes are on the crystal's structure and ground state.", "The gap in r²SCAN+rVV10 is typically 20 to 30% too narrow, by our tests."], "structure": {"cell": {"a": 14.416, "b": 7.131, "c": 10.403, "beta": 128.48}, "sites": [["Cs", "4i", 0.201, 0, 0.8283], ["K", "4i", 0.4164, 0, 0.642], ["Sn", "4i", 0.1278, 0, 0.1962], ["Se", "4i", 0.1221, 0, 0.4277], ["Se", "4i", 0.3231, 0, 0.2588], ["S", "4g", 0, 0.2548, 0]], "relaxed_in": "r²SCAN+rVV10", "starting_structure": "a calculated one from the Open Quantum Materials Database"}, "values": {"refractive_index_at_long_wavelengths": 2.06, "electronic_permittivity": 4.25, "refractive_index_at_589_nm": 2.17, "refractive_index_at_589_nm_by_polarisation": {"along b": 2.05, "at 62° from a": 2.2, "at 24° from c": 2.26}, "birefringence_at_long_wavelengths": 0.172, "birefringence_at_589_nm": 0.209, "abbe_number": 12, "onset_of_direct_absorption_at_1_per_μm_eV": 3.08, "onset_above_band_gap_eV": 0.25, "onset_of_direct_absorption_at_10_per_μm_eV": 3.58, "direct_absorption_at_589_nm_per_μm": 0, "efficiency_of_an_ideal_solar_cell_0.5_μm_thick_by_direct_absorption_percent": 3.5}, "ground_state": {"method": "r²SCAN+rVV10", "program": "dft", "energy_above_hull_meV_per_atom": 4, "magnetic_order": "none"}, "notes_on_the_results": {"notes": ["Every transition is moved up by 0.60 eV, which makes the least direct gap 2.95 eV, as in HSE06. The band gap in HSE06 is 2.83 eV, and without phonons nothing is absorbed between the two.", "The transition across r²SCAN+rVV10's least direct gap, at Γ, is forbidden or nearly so: its Kane energy 2|p|²/m is under 0.01 eV. The first transition at that point whose mean Kane energy is 1 eV or more lies 0.11 eV higher.", "Some polarisation reaches 1 per μm at 3.05 eV, and at 3.20 eV all of them do, a spread of 0.15 eV. The first polarisation lies along b and the last at 16° from c, 90° apart.", "Up to 10 eV, the mean ε₂, smoothed by 0.1 eV, has peaks of 3.9 at 4.5 eV, 6.3 at 5.7 eV, 7.7 at 6.6 eV and 6.7 at 7.7 eV.", "Sunlight (AM1.5G) offers 2.9 mA/cm² above the band gap of 2.83 eV, of which a film 500 nm thick on a mirror, with no reflection at its front, absorbs 1.5 by direct transitions. With only the radiative loss of a perfect absorber with that gap, a film's efficiency would be 3.5%.", "The remaining notes are on the crystal's structure and ground state.", "The crystal's relaxation began in space group P-1 with 12 atoms in the primitive cell, and ended within 0.03 Å of the higher symmetry of space group C2/m."]}, "run_times": {"this_property": ["HSE06 single point with band energies (12 atoms, 36 k-points, bands at 7 k-points): 33 s on 32 vCPUs (Intel Xeon).", "r²SCAN+rVV10 single point with independent-particle optics (12 atoms, 48 k-points, 142 bands, k·p interpolation between the k-points): 55 s on 16 vCPUs (Intel Xeon).", "r²SCAN+rVV10 single point with independent-particle optics (12 atoms, 48 k-points, 1 k-point for the optics, 25 empty bands): 18 s on 16 vCPUs (Intel Xeon).", "Together these used 37 vCPU-minutes."]}}